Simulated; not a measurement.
{"stack_from_the_bottom_up": "Ir(111) | about 7.5 H atoms per nm² | Ir(111)", "subject": "The electrical resistance and the adhesion of a join that holds foreign atoms, such as an etch, a precursor or the air leaves, as at the floor of a via in a chip's wiring.", "series": ["Conductors on both sides of about 7.5 H atoms per nm² (what changes is the conductor)", "H between two crystals of Ir(111) (what changes is its amount)", "About 7.5 foreign atoms per nm² between two crystals of Ir(111) (what changes is their element)"], "method": {"structure": "Plane-wave PAW r²SCAN in our DFT code, at 0 K, with a smooth cutoff centred on 570 eV and no spin–orbit coupling. The slab has 93 atoms and 58 Å², with vacuum beyond it and a dipole correction. Its crystals share one plane lattice, at which each bulk was relaxed along the normal. Each lead's outer planes keep that bulk's spacing, and the upper ones move as one block. The rest was relaxed with 12 k-points in the plane and 0.2 eV of Gaussian smearing, without spin.", "search": "The learned potentials PET-MAD-XS and PET-MAD proposed forms, in 1,215 relaxations and short anneals. Those varied each crystal's translation and twin, the foreign atoms' places, and the number of each lead's atoms at its face (by whole formula units), which come from or go to its bulk. 4 of 4 independent searches ended within 0.01 J/m² of PET-MAD's lowest. r²SCAN relaxed 14 forms, and the lowest that kept both leads' crystals whole is given. The faces, their orientation and the repeat were chosen, and the foreign atoms were kept at the join and from forming a gas's molecules, so their loss wasn't tried.", "resistance": "Landauer transmission at zero bias between two semi-infinite perfect crystals, from plane-wave PAW DFT in our DFT code, in r²SCAN, PBEsol, LAK (the meta-GGA of Lebeda, Aschebrock and Kümmel) and PBEsol+SOC (with spin–orbit coupling), all on one structure. The junction's potential comes from a slab of 183 atoms, with about 15 Å or more of each crystal, k-points that span 38 Å or more, a Gaussian smearing of 0.1 eV and no search for lower electronic states. Each crystal's potential comes from a bulk run of its own. The plane waves fade out smoothly around 570 eV in r²SCAN, 480 eV in PBEsol, 570 eV in LAK and 480 eV in PBEsol+SOC. The conductance per area, G, is averaged over the electrons' energies at 300 K, with the atoms at rest, and is summed over 444 inequivalent k-points in r²SCAN, which the program refined. With G₁ and G₂ the perfect crystals' ballistic conductances, the specific resistance is 1/G − (1/G₁ + 1/G₂)/2, a formula that takes the arriving electrons' directions to be randomised. 1 fΩ m² is 10⁻¹⁵ Ω m².", "adhesion": "The work of separation is the least that was found for a cut at the join, with the foreign atoms free to take any place on either face, so a fast crack may need more. The leads' atoms only relax after each such move, though that can rebuild a face. None comes from or goes to the bulk on parting, so the faces keep any vacancies of the join. The potentials relaxed 873 partings, and r²SCAN their best 6. Those came from two independent searches, whose works agreed within 0.01 J/m². They tried other places for the foreign atoms only in cuts that ran among them or within about a plane of the nearest, though then from any depth, and only relaxed the other cuts. Each half keeps the stack's plane lattice, and was shaken and relaxed by r²SCAN, with no other search for reconstructions. The energies are single points with 28 k-points and 0.15 eV of smearing, extrapolated to none, each with a search for lower electronic states, which tries other magnetic orders in r²SCAN only. PBEsol and RPBE use r²SCAN's structures, scaled evenly to their own mean volume of the two leads."}, "checks_and_errors": {"resistance": "This method missed its lab check. On sharp joins of 27 pairs of elemental metals, the main method differed from the resistances measured in cold, mostly sputtered multilayers by a factor of 1.8 on average, with 16 too high, and several off by over threefold. A magnet counted by a quarter of the sum of its two spins' resistances. Without the 4 pairs that mix most in those samples the mean factor was 1.6. Where two pairs' measurements differ by over 75%, it ordered them rightly 83% of the time. Through a layer of h-BN it was many orders of magnitude under the one measurement, whose transferred sheet may not have been in clean contact. We found no usable measurement for a conducting liner, a residue or a compound's join. As a second code, SIESTA with TBtrans repeated 88 of our smaller junctions in PBEsol, on the same structures and by the same formula. Of those, 53 had a liner or residue, and 81 were drawn at random. It gave no result on 2 more. It hadn't finished 2 more. Our DFT code's whole resistance differed from SIESTA's by a median 1.9%, and by at most 17%.", "adhesion": "Works of adhesion missed our lab check, on 12 similar pairs, nearly all with Cu. Clean cells at 0 K differed from the measurements, most of which were made hot, by 99% of their size on average (10 too high).", "our_tests_of_these_stacks": "In 12 stacks, longer leads with refined k-points moved the resistance by under 4%, but by 9% through graphene. In eight, denser k-points moved the work by under 1%. The structure is far less sure. Nearly tied forms have differed twofold in resistance. In ten such joins a repeat of 1.6 to 2 times the area, with nearly the same amount, changed the resistance by a median 11% and by up to 33%. It changed the work by a median 11% and by up to 43%, except that the weakest join's doubled. Those changes include any misses of the searches. In 12 drawn at random, a search of twice the effort from another seed ended over 0.01 J/m² lower twice and higher twice, by up to 0.09 J/m² (about 4% of a typical work). ", "limits": "A join with foreign atoms is in the lowest form that was found with the conductors' faces free to rearrange, and not as a process would leave it. Leads of one conductor are aligned or twinned, so their clean join has no ordinary grain boundary and little or no resistance, whereas two conductors' has its own. The repeat is too small for wide islands. Semilocal functionals can make an oxide or a halide conduct too well."}, "layers_in_r²SCAN": {"lower Ir": {"crystal": "fcc", "surface_cells": 9, "principal_strains_in_the_plane_percent": [0.0, 0.0], "strain_along_the_normal_percent": 0.0}, "H": {"atoms": {"H": 4}, "atoms_per_nm2": 6.9, "range_of_their_heights_A": 1.82}, "upper Ir": {"crystal": "fcc", "surface_cells": 9, "principal_strains_in_the_plane_percent": [0.0, 0.0], "strain_along_the_normal_percent": 0.0, "least_angle_between_its_closest_rows_and_those_of_the_crystal_below_deg": 0, "orientation": "the lower lead's"}, "the_conductor's_atoms_at_the_join_beyond_two_perfect_faces": -1}, "resistance": {"by_method": {"r²SCAN": {"specific_resistance_fOhm_m2": 0.134, "conductance_per_fOhm_m2": 1.506, "perfect_crystal's_ballistic_conductance_per_fOhm_m2": 1.89, "percent_of_channels_reflected": 20.2, "program's_estimate_of_the_k_sum's_error_in_the_conductance_percent": 0.9}, "PBEsol": {"specific_resistance_fOhm_m2": 0.134, "conductance_per_fOhm_m2": 1.523, "perfect_crystal's_ballistic_conductance_per_fOhm_m2": 1.91, "percent_of_channels_reflected": 20.4, "program's_estimate_of_the_k_sum's_error_in_the_conductance_percent": 0.8}, "LAK": {"specific_resistance_fOhm_m2": 0.137, "conductance_per_fOhm_m2": 1.48, "perfect_crystal's_ballistic_conductance_per_fOhm_m2": 1.86, "percent_of_channels_reflected": 20.2, "program's_estimate_of_the_k_sum's_error_in_the_conductance_percent": 0.9}, "PBEsol+SOC": {"specific_resistance_fOhm_m2": 0.153, "conductance_per_fOhm_m2": 1.417, "perfect_crystal's_ballistic_conductance_per_fOhm_m2": 1.81, "percent_of_channels_reflected": 21.7, "change_in_the_resistance_on_every_other_k_point_percent": 1.9}}, "range_across_methods_as_percent_of_their_mean": 14.0, "what_it_adds_to_a_via_of_10_by_10_nm_in_r²SCAN_ohm": 1.34}, "adhesion": {"the weakest cut": {"work_of_separation_J_m2": {"r²SCAN": 4.11, "PBEsol": 4.42, "RPBE": 3.29}, "H_atoms_on_each_half": {"lower": 4, "upper": 0}, "outer_layers_of_each_relaxed_half_ending_at_its_face": {"lower": "9 Ir / 8 Ir / 4 H", "upper": "9 Ir / 9 Ir"}, "work_functions_of_the_parted_faces_in_r²SCAN_eV": {"lower half": 5.45, "upper half": 5.54}}}, "other_low_forms": [{"r²SCAN_energy_over_the_given_form_J_m2": 0.072, "r²SCAN_specific_resistance_fOhm_m2": 0.141}, {"r²SCAN_energy_over_the_given_form_J_m2": 0.074, "r²SCAN_specific_resistance_fOhm_m2": 0.145}], "with_copper_for_comparison": {"Cu(111) | about 7.5 H atoms per nm² | Cu(111)": {"specific_resistance_fOhm_m2": {"r²SCAN": 0.146, "PBEsol": 0.135, "LAK": 0.157}, "work_of_separation_J_m2": {"r²SCAN": 2.2, "PBEsol": 2.46, "RPBE": 1.49}}}, "bonds_and_charges_in_r²SCAN": {"H": {"its_atoms": {"H": {"atoms": 4, "mean_bader_charge_e": -0.11}}, "their_neighbours": {"H-H": {"shortest_A": 2.2}, "H-Ir": {"shortest_A": 1.8, "within_2.06_A": {"for_each_atom": 3.0, "mean_A": 1.82}}}, "the_leads'_atoms_within_its_range_of_heights": {"Ir": {"atoms": 8, "mean_bader_charge_e": 0.03}}, "the_leads'_atoms_that_it_touches_beyond_that_range": {"Ir": {"atoms": 6, "mean_bader_charge_e": 0.03}}}, "the leads' deeper relaxed planes": {"lower Ir": {"Ir": {"atoms": 18, "mean_bader_charge_e": 0.0}}, "upper Ir": {"Ir": {"atoms": 15, "mean_bader_charge_e": 0.0}}}, "net_bader_charge_e_per_nm2": {"H": -0.7}}, "notes": ["From the bottom up, the repeat's layers of atoms around the H are 9 Ir / 9 Ir / 8 Ir + 3 H / 1 H / 9 Ir / 9 Ir, with 2.2, 2.1, 1.5, 0.8 and 2.2 Å between their mean heights. The plane there that the fewest bonds between the leads' atoms cross has 89% as many as in the lower crystal, counting a bond as fading from 2.8 to 3.13 Å."], "structure": {"about": "The relaxed slab. Its first 18 atoms and its next 18 are perfect crystal, which the lower and the upper lead continue.", "cell_A": [[8.1564, 0.0, 0.0], [-4.0782, 7.0637, 0.0], [0.0, 0.0, 33.0]], "atoms_A": [["Ir", 2.719, 3.139, 8.72], ["Ir", 1.359, 5.494, 8.72], ["Ir", 4.078, 0.785, 8.72], ["Ir", 5.438, 3.139, 8.72], ["Ir", 4.078, 5.494, 8.72], ["Ir", 6.797, 0.785, 8.72], ["Ir", 0.0, 3.139, 8.72], ["Ir", -1.359, 5.494, 8.72], ["Ir", 1.359, 0.785, 8.72], ["Ir", 1.359, 3.924, 6.5], ["Ir", 0.0, 6.279, 6.5], ["Ir", 2.719, 1.57, 6.5], ["Ir", 4.078, 3.924, 6.5], ["Ir", 2.719, 6.279, 6.5], ["Ir", 5.438, 1.57, 6.5], ["Ir", -1.359, 3.924, 6.5], ["Ir", -2.719, 6.279, 6.5], ["Ir", 0.0, 1.57, 6.5], ["Ir", 1.362, 2.353, 24.258], ["Ir", 0.003, 4.707, 24.258], ["Ir", 2.722, -0.002, 24.258], ["Ir", 4.081, 2.353, 24.258], ["Ir", 2.722, 4.707, 24.258], ["Ir", 5.44, -0.002, 24.258], ["Ir", -1.357, 2.353, 24.258], ["Ir", -2.716, 4.707, 24.258], ["Ir", 0.003, -0.002, 24.258], ["Ir", 2.722, 1.568, 26.478], ["Ir", 1.362, 3.922, 26.478], ["Ir", 0.003, 6.277, 26.478], ["Ir", 5.44, 1.568, 26.478], ["Ir", 4.081, 3.922, 26.478], ["Ir", 2.722, 6.277, 26.478], ["Ir", 0.003, 1.568, 26.478], ["Ir", -1.357, 3.922, 26.478], ["Ir", -2.716, 6.277, 26.478], ["Ir", 6.79, 0.779, 15.378], ["Ir", 5.439, 3.148, 15.337], ["Ir", 4.087, 5.489, 15.336], ["Ir", 1.36, 0.78, 15.383], ["Ir", -0.002, 3.14, 15.383], ["Ir", -1.366, 5.489, 15.336], ["Ir", 4.087, 0.779, 15.378], ["Ir", 2.724, 3.141, 15.382], ["Ir", 1.361, 5.502, 15.378], ["Ir", 5.437, 1.563, 13.136], ["Ir", 4.073, 3.92, 13.151], ["Ir", 2.714, 6.281, 13.136], ["Ir", -0.002, 1.567, 13.154], ["Ir", -1.355, 3.92, 13.15], ["Ir", -2.719, 6.283, 13.15], ["Ir", 2.72, 1.567, 13.154], ["Ir", 1.359, 3.925, 13.154], ["Ir", 0.003, 6.28, 13.137], ["Ir", 4.076, 2.355, 10.915], ["Ir", 2.719, 4.706, 10.915], ["Ir", 5.437, -0.001, 10.937], ["Ir", -1.358, 2.356, 10.916], ["Ir", -2.719, 4.708, 10.921], ["Ir", 0.002, 0.0, 10.915], ["Ir", 1.359, 2.354, 10.922], ["Ir", -0.001, 4.706, 10.916], ["Ir", 2.716, 0.0, 10.916], ["Ir", 0.018, 0.009, 17.613], ["Ir", -1.34, 2.362, 17.613], ["Ir", 0.0, 4.688, 17.612], ["Ir", 2.703, 0.007, 17.612], ["Ir", 1.36, 2.352, 17.595], ["Ir", 2.72, 4.687, 17.612], ["Ir", 5.439, -0.002, 17.597], ["Ir", 4.062, 2.363, 17.612], ["Ir", -1.327, 3.905, 19.836], ["Ir", -2.717, 6.311, 19.835], ["Ir", 0.001, 1.567, 19.826], ["Ir", 1.362, 3.925, 19.826], ["Ir", -0.002, 6.275, 19.817], ["Ir", 2.723, 1.567, 19.825], ["Ir", 4.05, 3.905, 19.836], ["Ir", 2.724, 6.276, 19.817], ["Ir", 5.44, 1.571, 19.817], ["Ir", 0.006, 3.136, 22.074], ["Ir", -1.356, 5.492, 22.057], ["Ir", 1.363, 0.787, 22.073], ["Ir", 2.72, 3.136, 22.073], ["Ir", 1.363, 5.492, 22.055], ["Ir", 4.081, 0.784, 22.056], ["Ir", 5.441, 3.138, 22.058], ["Ir", 4.082, 5.492, 22.058], ["Ir", 6.802, 0.784, 22.055], ["H", 4.334, 5.343, 17.17], ["H", -1.618, 5.341, 17.171], ["H", -2.717, 4.707, 18.988], ["H", 5.438, 3.435, 17.167]]}, "run_times": ["r²SCAN relaxation of a bulk crystal, in our DFT code (1 atoms): 6 s on 8 vCPUs (AMD EPYC).", "r²SCAN relaxation of the bulk crystals on their common plane lattice, in our DFT code (1 atoms): 10 s on 8 vCPUs (AMD EPYC).", "search for the stack's forms with the learned potentials PET-MAD-XS and PET-MAD, 4 runs (93 atoms): 1,044 to 1,468 s each on 16 vCPUs (AMD EPYC).", "r²SCAN relaxation of the stack, in our DFT code, 14 runs (92 to 94 atoms): 12 to 20 s each on one H200.", "r²SCAN single point of a strained bulk crystal, in our DFT code (1 atoms): 11 s on 8 vCPUs (AMD EPYC).", "r²SCAN single point, in our DFT code, 4 runs (57 to 93 atoms): 43 to 65 s each on one H200.", "search for the weakest cut with the learned potentials PET-MAD-XS and PET-MAD, 2 runs (93 atoms): 133 to 328 s each on 16 vCPUs (AMD EPYC).", "r²SCAN relaxation of one of the parted halves, in our DFT code, 7 runs (39 to 57 atoms): 8 to 10 s each on one H200.", "r²SCAN relaxation of one of the parted halves, in our DFT code, 5 runs (36 to 38 atoms): 53 to 64 s each on 16 vCPUs (AMD EPYC).", "PBEsol relaxation of a bulk crystal, in our DFT code (1 atoms): 5 s on 8 vCPUs (AMD EPYC).", "PBEsol single point, in our DFT code, 2 runs (57 to 93 atoms): 17 to 33 s each on one H200.", "RPBE relaxation of a bulk crystal, in our DFT code (1 atoms): 5 s on 8 vCPUs (AMD EPYC).", "RPBE single point, in our DFT code, 2 runs (57 to 93 atoms): 18 to 27 s each on one H200.", "r²SCAN single point, in our DFT code (36 atoms): 691 s on 16 vCPUs (AMD EPYC).", "PBEsol single point, in our DFT code (36 atoms): 313 s on 16 vCPUs (AMD EPYC).", "RPBE single point, in our DFT code (36 atoms): 208 s on 16 vCPUs (AMD EPYC).", "r²SCAN transmission in our DFT code, 4 runs (183 atoms): 95 to 223 s each on one H200.", "PBEsol transmission in our DFT code, 2 runs (183 atoms): 75 to 234 s each on one H200.", "LAK transmission in our DFT code, 2 runs (183 atoms): 98 to 228 s each on one H200.", "PBEsol+SOC transmission in our DFT code (183 atoms): 391 s on one H200."]}